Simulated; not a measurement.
{"formula": "Sc2Ni2Be", "space_group": "C2/c", "property": "relaxed structure and formation energy", "method": {"name": "r²SCAN", "program": "dft", "known_error": "On alloys and other crystals with few anions or none in our tests, it missed measured formation enthalpies by 0.05 eV per atom and volumes by 1.5% on average. Its competing phases and elements may have used any of our builds. Put on one zero, their energies agreed within 0.13 meV per atom in nine of ten, but about one magnetic run in fifty ended in another state."}, "notes": ["A learned potential took the relaxation's first steps, and DFT finished it. No distortion of lower symmetry was looked for, except any that an order of spins or orbitals brings, so the crystal may be unstable against one.", "The hull is built from a list of measured and predicted phases of these elements, in the same method. Most of those were relaxed by a learned potential and then loosely by DFT, which in a few left the potential's cell as it was.", "In our tests the cohesive energies of 22 transition metals missed by 0.4 eV per atom on average, and a compound carries its elements' errors in proportion.", "The states at the Fermi level are averaged over about 0.1 eV.", "The formation energy is relative to hcp Sc (ferromagnetic in r²SCAN, unlike the real metal; the moments lower that metal by about 40 meV per Sc atom), ferromagnetic fcc Ni and hcp Be."], "values": {"formation_energy_eV_per_atom": -0.408, "energy_above_hull_meV_per_atom": 13, "cohesive_energy_eV_per_atom": 4.64, "band_gap_eV": 0.0, "states_at_fermi_level_per_eV_per_atom": 0.72, "unenhanced_sommerfeld_coefficient_mJ_per_K2_per_mol_of_atoms": 1.71, "density_g_per_cm3": 4.91, "volume_Å3_per_atom": 14.64, "magnetic_order": "none", "dimensions_of_bonding": 3, "is_polar": false, "nearest_neighbours_Å": {"Ni–Be": 2.26, "Sc–Ni": 2.65}, "neighbours": {"Sc": "6 Ni at 2.65 to 2.77 Å, 4 Be at 2.96 to 2.99 Å and 5 Sc at 3.18 to 3.24 Å", "Ni": "2 Be at 2.26 and 2.27 Å, 2 Ni at 2.44 and 2.59 Å and 6 Sc at 2.65 to 2.77 Å", "Be": "4 Ni (2 at 2.26 and 2 at 2.27 Å) and 8 Sc at 2.96 to 2.99 Å [icosahedron]"}, "shortest_distances_of_other_pairs_Å": {"Be–Be": 3.72}, "lowest_mixture_of_other_formulas": [{"formula": "ScNi", "space_group": "Pm-3m", "share_of_atoms": 0.72, "formation_energy_eV_per_atom": -0.466, "structure_is_from": "the Materials Project"}, {"formula": "ScNiBe5", "space_group": "Pnma", "share_of_atoms": 0.28, "formation_energy_eV_per_atom": -0.305, "structure_is_from": "Alexandria"}], "energy_above_that_mixture_meV_per_atom": 13}, "structure": {"cell": {"a": 8.731, "b": 5.013, "c": 6.892, "beta": 103.98}, "sites": [["Sc", "8f", 0.1499, 0.1402, 0.1495], ["Ni", "8f", 0.1278, 0.3681, 0.5016], ["Be", "4e", 0, 0.6397, 0.25]], "relaxed_in": "r²SCAN", "before_relaxation": {"source": "a calculated one from the Alexandria database", "space_group": "C2/c", "cell": {"a": 8.75, "b": 5.105, "c": 6.873, "beta": 104.59}, "sites": [["Sc", "8f", 0.1506, 0.1362, 0.1497], ["Ni", "8f", 0.1266, 0.3694, 0.5007], ["Be", "4e", 0, 0.6455, 0.25]]}}, "notes_on_the_results": {"notes": ["Another structure of this formula, one built by analogy with a form of Sc₂Ni₂Zn, in space group Immm, lies 11 meV per atom below the crystal. That structure has a formation energy of −0.419 eV per atom and 14.7 Å³ per atom, and is listed with 5 atoms in its primitive cell. On its own mesh of k-points, that structure's gap is zero in r²SCAN.", "The relaxed crystal is itself among the listed phases, one from Alexandria.", "No lower state came from starting with parallel or opposed spins."]}, "run_times": {"relaxation_and_ground_state": ["The learned potential PET-OMat, first guess at the structure, which DFT may not use (10 atoms): 9 s on 4 vCPUs (Intel Xeon).", "r²SCAN single point, 2 runs (10 atoms): 7 s (75 k-points, spin-polarised) and 8 s (240 k-points, light settings) on 4 vCPUs (AMD EPYC).", "r²SCAN single point, 9 runs: from 7 s (10 atoms, 240 k-points, spin-polarised, light settings) to 17 s (20 atoms, 120 k-points, spin-polarised, light settings) on 16 vCPUs (AMD EPYC), summing to 92 s.", "r²SCAN relaxation (10 atoms, 288 k-points, 8 steps): 10 s on 16 vCPUs (AMD EPYC).", "r²SCAN single point with band energies (10 atoms, 300 k-points, bands at 447 k-points): 8 s on 16 vCPUs (AMD EPYC).", "Together these used 31 vCPU-minutes."]}}